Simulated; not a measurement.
{"formula": "TmMoO4F", "space_group": "P2_1/c", "property": "orbital make-up of the electronic states", "method": {"name": "r²SCAN, with Löwdin's projections of the states", "program": "our DFT code", "known_error": "In our tests on 61 crystals, our DFT code and VASP agreed within 0.05 eV on a centre and 1 point on a share nine times in ten, but another choice of orbitals often changes a share by 10 to 60% of itself, and typically moves a centre by 0.1 eV, or by 0.3 for an early metal's d and 0.7 for a metal's p."}, "notes": ["Our DFT code projects the states on free atoms' orbitals, made orthogonal by Löwdin's method, and our own script averages over energy, so counts and shares are approximate.", "A shell's centre is the mean energy of the middle 80% of its filled states, over all its element's atoms, and its marks are the means around their 10% and 90% points. Its count includes its share of the bonds, so a formally empty shell has one too.", "What a shell has below the lowest energy that is counted, as in the 2s bands of N, O and F, is left out, so its count can be short.", "Energies are from the valence-band top, and states are counted down to −12 eV. A shell may have gaps between its marks, so its centre is a mean and needn't be a level. Weight in a distant band can pull a mark far out, and the centre too.", "The shares of the highest filled and the lowest empty state are means over any states that are degenerate with them. Those within 0.3 eV can differ, since a flatter band nearby can outweigh that state.", "The rest of the states lies in shells that aren't named, such as most elements' outer s, or in no orbital, as between the atoms. Most metals' empty p shells aren't projected on, so their neighbours' counts and shares take in part of that weight.", "The d shell of Tm is wide enough to take in part of the neighbours' states, so its weight in the filled states can be too high.", "The remaining notes are on the crystal's structure and ground state.", "Tm is calculated as trivalent, with its 4f electrons held in the core, so their moment and levels are left out. Its PAW file is pslibrary's, regenerated with an added f projector that was set by agreement with VASP.", "Tm's empty 4f level may really lie below the conduction band, and narrow the gap.", "The gap in r²SCAN is usually too narrow, unless a real 4f level lies inside it."], "values": {"filled_shells": {"Tm 5d": {"electrons_per_atom": 1.1, "centre_eV": -3.08, "lower_mark_eV": -4.4, "upper_mark_eV": -1.1}, "Mo 4d": {"electrons_per_atom": 3.4, "centre_eV": -3.71, "lower_mark_eV": -4.5, "upper_mark_eV": -2.4}, "O 2p": {"electrons_per_atom": 4.7, "centre_eV": -1.98, "lower_mark_eV": -4.2, "upper_mark_eV": -0.4}, "F 2p": {"electrons_per_atom": 5.6, "centre_eV": -2.55, "lower_mark_eV": -4.0, "upper_mark_eV": -1.1}}, "shares_within_0.3_eV_of_the_valence_band_top_percent": {"O 2p": 95, "F 2p": 2, "Mo 4d": 1, "Tm 5d": 1, "the rest": 2}, "shares_within_0.3_eV_of_the_conduction_band_bottom_percent": {"Mo 4d": 57, "O 2p": 31, "Tm 5d": 8, "the rest": 4}, "shares_of_the_highest_filled_state_percent": {"O 2p": 97, "Mo 4d": 1, "the rest": 2}, "shares_of_the_lowest_empty_state_percent": {"Mo 4d": 58, "O 2p": 25, "Tm 5d": 13, "the rest": 4}}, "structure": {"cell": {"a": 5.141, "b": 12.136, "c": 6.556, "beta": 113.25}, "sites": [["Tm", "4e", 0.1389, 0.0503, 0.3009], ["Mo", "4e", 0.4223, 0.1439, 0.8713], ["O", "4e", 0.1897, 0.0648, 0.9628], ["O", "4e", 0.2588, 0.6537, 0.4025], ["O", "4e", 0.3082, 0.2211, 0.2949], ["O", "4e", 0.4985, 0.0689, 0.6623], ["F", "4e", 0.042, 0.5983, 0.9625]], "relaxed_in": "r²SCAN", "starting_structure": "a calculated one from the Materials Project"}, "ground_state": {"method": "r²SCAN", "program": "our DFT code", "energy_above_hull_meV_per_atom": 0, "magnetic_order_without_4f_moments": "none"}, "run_times": {"this_property": ["Our DFT code, r²SCAN single point with density of states (28 atoms, 72 k-points, 540-point k-mesh for the density of states): 73 s on 16 vCPUs (AMD EPYC)."]}}